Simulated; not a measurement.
{"formula": "NaOH·4H2O", "space_group": "C2", "property": "electric field gradients and quadrupole couplings", "method": {"name": "r²SCAN+rVV10", "program": "dft", "known_error": "In our tests on 74 crystals, 83 quadrupole couplings of various elements lay typically 10% from the measured ones, and within 25% four times in five, though small ones can be far off."}, "notes": ["The gradients are for atoms at rest. Vzz is the tensor's principal value of largest size. A coupling is the size of eQVzz/h, for the isotope's tabulated quadrupole moment Q (Stone, IAEA, INDC(NDS)-0833, 2021). A site's number counts its element's sites in the structure's order.", "Our tests had no ²H. Where water or a CH₃, NH₃ or NH₄ group turns, a measured coupling is an average, and can be far smaller.", "The remaining notes are on the crystal's structure and ground state.", "The gap in r²SCAN+rVV10 is typically 20 to 30% too narrow, by our tests."], "caution": "Some of these results are doubtful; see the notes after them.", "structure": {"cell": {"a": 15.179, "b": 4.043, "c": 9.282, "beta": 116.62}, "sites": [["Na", "4c", 0.0455, 0, 0.3588], ["O", "4c", 0.0217, 0.5013, 0.2115], ["O", "4c", 0.1088, 0.0015, 0.6421], ["O", "4c", 0.1496, 0.5027, 0.0712], ["O", "4c", 0.2084, 0.0054, 0.4018], ["O", "4c", 0.2246, 0.5015, 0.8226], ["H", "4c", 0.0417, 0.5022, 0.886], ["H", "4c", 0.0712, 0.5002, 0.1703], ["H", "4c", 0.1487, 0.194, 0.7029], ["H", "4c", 0.1486, 0.8092, 0.7033], ["H", "4c", 0.1943, 0.3055, 0.1096], ["H", "4c", 0.1946, 0.6995, 0.1097], ["H", "4c", 0.1989, 0.502, 0.9013], ["H", "4c", 0.2331, 0.0064, 0.321], ["H", "4c", 0.2405, 0.1964, 0.4739]], "relaxed_in": "r²SCAN+rVV10", "starting_structure": "a calculated one from the Materials Project"}, "values": {"sites": {"Na": {"Vzz_1e21_V_per_m2": -0.88, "asymmetry": 0.47, "Vzz_axis": "along a (towards a neighbouring O)", "isotope": "23Na", "quadrupole_coupling_size_MHz": 2.21, "highest_NQR_line_MHz": 1.15}, "O1": {"Vzz_1e21_V_per_m2": -12.6, "asymmetry": 0.85, "isotope": "17O", "quadrupole_coupling_size_MHz": 7.82, "highest_NQR_line_MHz": 2.12}, "O2": {"Vzz_1e21_V_per_m2": -12.1, "asymmetry": 0.85, "isotope": "17O", "quadrupole_coupling_size_MHz": 7.5, "highest_NQR_line_MHz": 2.03}, "O3": {"Vzz_1e21_V_per_m2": -10.3, "asymmetry": 0.91, "isotope": "17O", "quadrupole_coupling_size_MHz": 6.36, "highest_NQR_line_MHz": 1.71}, "O4": {"Vzz_1e21_V_per_m2": -11.6, "asymmetry": 0.92, "isotope": "17O", "quadrupole_coupling_size_MHz": 7.19, "highest_NQR_line_MHz": 1.93}, "O5": {"Vzz_1e21_V_per_m2": 11.7, "asymmetry": 0.01, "isotope": "17O", "quadrupole_coupling_size_MHz": 7.25, "highest_NQR_line_MHz": 2.17}, "H1": {"Vzz_1e21_V_per_m2": 3.33, "asymmetry": 0.12, "isotope": "2H", "quadrupole_coupling_size_MHz": 0.23, "highest_NQR_line_MHz": 0.18}, "H2": {"Vzz_1e21_V_per_m2": 3.31, "asymmetry": 0.12, "isotope": "2H", "quadrupole_coupling_size_MHz": 0.229, "highest_NQR_line_MHz": 0.178}, "H3": {"Vzz_1e21_V_per_m2": 2.96, "asymmetry": 0.13, "isotope": "2H", "quadrupole_coupling_size_MHz": 0.205, "highest_NQR_line_MHz": 0.16}, "H4": {"Vzz_1e21_V_per_m2": 2.97, "asymmetry": 0.12, "isotope": "2H", "quadrupole_coupling_size_MHz": 0.205, "highest_NQR_line_MHz": 0.16}, "H5": {"Vzz_1e21_V_per_m2": 2.58, "asymmetry": 0.1, "isotope": "2H", "quadrupole_coupling_size_MHz": 0.178, "highest_NQR_line_MHz": 0.138}, "H6": {"Vzz_1e21_V_per_m2": 2.54, "asymmetry": 0.1, "isotope": "2H", "quadrupole_coupling_size_MHz": 0.175, "highest_NQR_line_MHz": 0.136}, "H7": {"Vzz_1e21_V_per_m2": 4.13, "asymmetry": 0.0, "isotope": "2H", "quadrupole_coupling_size_MHz": 0.286, "highest_NQR_line_MHz": 0.214}, "H8": {"Vzz_1e21_V_per_m2": 3.58, "asymmetry": 0.1, "isotope": "2H", "quadrupole_coupling_size_MHz": 0.247, "highest_NQR_line_MHz": 0.192}, "H9": {"Vzz_1e21_V_per_m2": 2.83, "asymmetry": 0.13, "isotope": "2H", "quadrupole_coupling_size_MHz": 0.195, "highest_NQR_line_MHz": 0.153}}}, "ground_state": {"method": "r²SCAN+rVV10", "program": "dft", "energy_above_hull_meV_per_atom": 0, "magnetic_order": "none"}, "notes_on_the_results": {"notes": ["Where the asymmetry is near 1, Vzz's sign and axis say little."]}, "run_times": {"this_property": ["r²SCAN+rVV10 single point with electric field gradients (30 atoms, 160 k-points): 18 s on 16 vCPUs (Intel Xeon)."]}}